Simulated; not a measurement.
{"formula": "YCuW2O8", "space_group": "P-1", "property": "point defect", "of": {"defect": "F on O's site", "site": ["O", "2i", 0.4906, 0.2662, 0.0717]}, "method": {"name": "r²SCAN supercell at one k-point, searched from several starting structures in PBEsol, corrected for its size, and set against HSE06's band edges", "program": "VASP 6.6.1, with our DFT code for the band edges and the permittivity, and pydefect 0.10.1 for the correction"}, "notes": ["F₂ and O₂ are taken as no richer than at 1000 K and 1 bar, and all else is at 0 K.", "The remaining notes are on the crystal's structure and ground state.", "A real form can lie above another if it is made at high pressure or temperature. DFT can also misrank two forms, as r²SCAN puts rutile above anatase, and hcp Co above bcc.", "r²SCAN binds monovalent Cu in oxides too weakly against divalent Cu and the metal, by about 0.1 eV for each Cu atom in our test against measurement. So it makes Cu₂O unstable against CuO and Cu, though the real one is stable.", "r²SCAN puts Cu's and Ag's filled d levels too high, so such a compound's gap is typically 0.8 to 1.5 eV too narrow, and can close."], "caution": "Some of these results are doubtful; see the notes after them.", "structure": {"cell": {"a": 4.999, "b": 6.013, "c": 6.038, "alpha": 109.62, "beta": 91.91, "gamma": 113.13}, "sites": [["Y", "1a", 0, 0, 0], ["Cu", "1f", 0.5, 0, 0.5], ["W", "2i", 0.2439, 0.4799, 0.6714], ["O", "2i", 0.007, 0.255, 0.7868], ["O", "2i", 0.0323, 0.6935, 0.6685], ["O", "2i", 0.457, 0.2958, 0.5242], ["O", "2i", 0.4906, 0.2662, 0.0717]], "relaxed_in": "r²SCAN", "starting_structure": "a calculated one from the Materials Project"}, "values": {"host_band_gap_eV": 2.36, "stable_charges": [1, 0], "transition_levels": [{"charges": "+1/0", "above_valence_band_eV": 1.42, "below_conduction_band_eV": 0.94}], "formation_energy_with_fermi_level_at_valence_band_top_eV": {"+1": 0.34, "0": 1.75, "-1": 4.79}, "formation_energy_with_fermi_level_in_mid_gap_eV": 1.52, "growth_for_these_energies": {"favours_the_defect": "most", "chemical_potentials_from_elements_at_0_K_eV": {"F": -3.26, "O": -1.54}, "in_equilibrium_with": ["the phases into which the crystal would decompose, in its place", "elemental Cu", "solid CuO from the Materials Project", "solid WO₃ from the Materials Project", "solid Y₅CuW₈O₃₂ (structure by analogy)", "solid YF₃ from the Materials Project"]}, "unpaired_electrons": {"+1": 0, "0": 1}, "capture_of_a_carrier": {"charge_before": 0, "captures": "hole", "zero_phonon_line_eV": 1.42, "relaxation_energy_eV": 0.71, "mean_phonon_energy_meV": 66, "huang_rhys_factor": 10.8, "classical_barrier_to_nonradiative_capture_eV": 0.18, "emission_peak_if_radiative_eV": 0.71, "emission_width_at_300_K_eV": 0.55}}, "ground_state": {"method": "r²SCAN", "program": "our DFT code", "energy_above_hull_meV_per_atom": 21, "magnetic_order": "none"}, "notes_on_the_results": {"notes": ["Charges from +1 to −1 were calculated, in a supercell of 72 atoms whose images lie 10.0 Å apart. There, at one mean-value k-point, away from Γ, VASP relaxed eleven defect structures with PBEsol, and then, with r²SCAN, the best at each charge that the defect held. A relaxation stops, often at its first step in the second functional, once it is predicted to gain under 4 meV more in the first or 8 meV in the second, and that gain is counted. One that runs out of steps may have up to 50 meV left. The size correction (after Kumagai and Oba) uses a static permittivity of 12 to 23 by axis. Of three sites it is on the one that is lowest at a charge of +1, by 0.28 and 0.53 eV in PBEsol. Its other charges were started only there, and on another site its levels may differ. Of the four sites that O has, only three were calculated.", "Aligned by the mean electrostatic potential, HSE06's valence-band top lies 0.74 eV below r²SCAN's, and its conduction-band bottom 0.34 eV above r²SCAN's, whose gap is 1.28 eV with the supercell's settings. These values leave out spin–orbit coupling, which narrows the ground state's gap by 0.03 eV. Unless it is said below, a deep level stays put while those edges move, so its depth changes by that edge's shift.", "At a charge of +1, it has 1 W at 1.98 Å and 1 Y at 2.36 Å, where O had 1 W at 1.78 Å and 1 Y at 2.27 Å. At a charge of 0, with one unpaired electron and 73% of the atoms' spin on one W, it has 1 W at 2.04 Å and 1 Y at 2.27 Å, where O had 1 W at 1.78 Å and 1 Y at 2.27 Å.", "These energies put the crystal 21 meV per atom above its competing phases of other formulas, which is within the functional's error, so it is taken as level with them, which narrows the chemical potentials' range or fixes them.", "At a charge of 0 the defect can capture a hole from the valence-band top, which frees 1.42 eV. The atoms then move, by 2.4 amu^½ Å in mass-weighted distance, and give 0.71 eV to phonons, so the emission peaks at 0.71 eV. Of that relaxation, 0.24 eV is the correction for the cell's size, mostly for the ions' polarisation beyond it. The motion and its forces are only those within the cell. By the forces that set off that motion, the phonons' mean energy is 66 meV, and so the Huang–Rhys factor is 11. That makes the band 0.51 eV wide at half its height in the cold, and 0.55 eV at 300 K. The two states' parabolas cross 0.18 eV up, which is the classical barrier to capture without light. Any error in HSE06's gap passes into these energies. Stiff modes rule the phonons' mean energy, so the Huang–Rhys factor is a lower bound. The hole is taken from its band's edge, though by this method it first traps itself in this crystal, by 0.26 eV, which would lower the zero-phonon line by as much. In our tests in GaN, this method's emission peaks were 0.15 to 0.9 eV too low.", "At a charge of −1 the extra electrons spread widely from each of the search's usual starting structures that settled in PBEsol, whose conduction band lies too low. So three distorted starting structures were relaxed again at a k-point where that band lies 0.18 eV higher. None gave a settled structure with those electrons localised in the gap. A DX centre isn't ruled out.", "At a charge of −1, where it isn't stable, the last carriers may be the band's own, which only so small a cell holds near the defect. Only the nearest neighbours are listed, so longer bonds may be left out.", "The remaining notes are on the crystal's structure and ground state.", "Another structure of this formula, a measured one (COD 2002699) in space group P2/c, lies 6 meV per atom below the crystal."], "on_the_method": {"known_error": "Twenty donors' levels were 0.15 eV from measured ones on average, but the seven deeper than 0.1 eV were 0.4 off and the worst 1.4; formation energies were 0.5 eV off for Schottky and Frenkel pairs, nearly all in halides, and a like calculation of neutral oxygen vacancies was 0.8 eV off."}}, "run_times": {"this_property": ["Our DFT code, r²SCAN single point (12 atoms, 64 k-points): 11 s on 4 vCPUs (Intel Xeon).", "Our DFT code, HSE06 single point with band energies (12 atoms, 120 k-points, bands at 4 k-points): 2.4 min on 16 vCPUs (Intel Xeon).", "Our DFT code, r²SCAN single point with band energies (12 atoms, 150 k-points, bands at 4 k-points): 19 s on 4 vCPUs (Intel Xeon).", "Our DFT code, r²SCAN DFPT Γ-point phonons, permittivity and Born charges with their ground state (12 atoms, 120 k-points, further k-points of its own for the field's response): 53 s on 16 vCPUs (AMD EPYC).", "pydefect, finite-size charge corrections, 13 runs: 2 to 5 s each on 4 vCPUs (Intel Xeon), summing to 32 s.", "Its runs, timed or not, include those on the perfect crystal, and any on an element, but not those behind its hull of competing phases."]}}